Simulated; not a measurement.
{"material": "amorphous Sc₀.₉Si₀.₁O₁.₅₅ on GaN", "family": "amorphous insulators on GaN and silicon carbide", "design": {"channel": "GaN", "host": "Sc", "guest": "Si", "share": 0.1, "nitrogen": 0}, "what": "band alignment of amorphous Sc₀.₉Si₀.₁O₁.₅₅ on GaN(0001)", "method": "The line-up is the mean of 10 stacks in r²SCAN, and the insulator's edges are the median of 6 vibrating cells in dielectric-dependent PBE0. All were quenched with the learned potential PET-MAD. The channel's edges are HSE06's, with spin–orbit coupling. The code is our DFT code, but for the channel's lattice and spin–orbit shift and the permittivity, which are VASP's. The interfaces are abrupt, with no interlayer. A stack has a gap if r²SCAN gives it over 0.3 eV at its one k-point. The others are averaged in, and the barriers are unsound if they are the majority. VASP is version 6.6.1, in our patched build r9 for the channel, and our patched build r10 for the permittivity. Stacks and cells of the glass are tested by their structures, with limits of our own, and those that fail are left out of the means. A stack fails if no chain of bonds leads through its insulator, if it holds a molecule of N₂, or if it partly crystallised. A cell of the glass fails for either of the last two reasons, and also counts as partly crystallised if neighbouring cations' bond-order vectors q₆ overlap by over 0.5 on average. One with a bond between two anions is also run in r²SCAN on 2×2×2 k-points, and fails unless it has a gap of at least 0.5 eV there. Any that fail several tests are counted under only one. The method's own check against measurements was made without these tests. In 1 of the 6 cells of the glass that count, the conduction edge passes over a different number of empty levels in the snapshot than at rest, so its shift with the vibrations is partly a change of level. PET-MAD gives forces in two ways, as the gradient of its energy and by a quicker direct prediction, which needn't agree with it. The glass alone was quenched with the gradient. The stacks, and the glasses in the method's own check against measurements, were quenched with the direct forces. On average, the middles of the stacks' films are 81% as dense as the glass. The optical permittivity is from r²SCAN in VASP.", "check_against_measurements": {"summary": "Barriers for holes were compared with 18 photoemission values from three groups, mostly of simple oxides on GaN. A change of insulator within one group's values was 0.63 eV off, against 1.03 eV for predicting no change, but among the metal oxides alone it was hardly better than predicting no change. Barriers for electrons failed the same check (1.6 eV off, no better than no change), and oxynitrides, the interface's own dipole and the other properties are unchecked.", "properties": {"barrier for holes": {"bar": "missed, with an error in a change of 0.63 eV, where 0.5 was allowed and predicting no change gives 1.03", "least_change_taken_as_resolved": "0.65 eV"}}, "failed": {"barrier for electrons": "an error in a change of 1.63 eV, against a bar of 0.50 and 1.60 for predicting no change"}}, "known_limit": "Against 12 measured cases on GaN and SiC, ten of this method's conduction edges were within about 0.8 eV, as often high as low. MgO's was about 3 eV too low, and that of an oxide of Al and Ti 1.5 eV too high. So a change in the barrier for electrons between insulators was no better than predicting none.", "caveats": ["By our own rule, a cell is partly crystallised if its cations' strongest Bragg peak is over half a perfect crystal's. Glassy ones have 0.15 to 0.4 of it, and some lie between.", "The hybrid's gaps of these glasses can miss those of real films by about 2 eV either way. Silica's is 9.9 eV against a measured 8.9 (Afanas'ev and Stesmans, 2000), and MgO's barriers on GaN are 2.3 eV for holes and 0.1 for electrons, against a measured 1.2 and 2.8 (Supardan and colleagues, 2019)."], "percent_of_stacks_with_a_gap": 100.0, "channel_gap_ev": 3.154, "values": {"electron_barrier_ev": 2.095, "hole_barrier_ev": 0.795, "insulator_gap_ev": 6.044, "density_g_cm3": 3.573, "optical_permittivity": 3.965}, "standard_errors_of_sampling": {"electron_barrier_ev": 0.177, "hole_barrier_ev": 0.182, "insulator_gap_ev": 0.071, "density_g_cm3": 0.018, "optical_permittivity": 0.026}, "tests_of_the_structures": {"stacks": {"calculated": 10, "passed": 10}, "cells_of_the_glass": {"calculated": 6, "passed": 6}}, "definitions": "The barrier for holes is the channel's valence edge less the insulator's, and that for electrons is the insulator's conduction edge less the channel's. By our own rule, the glass's valence edge passes over one filled level for every 20 anions, which in oxides usually puts it 0.2 to 0.7 eV under the highest, and with nitrogen can put it further. Its conduction edge passes over up to as many empty levels that are spread over fewer than ten atoms.", "run_times": ["r²SCAN and HSE06 on the channel's crystal in our DFT code (4 atoms): 11 s on 16 vCPUs (Intel Xeon).", "melt and quench of the insulator on the channel with PET-MAD, 10 runs (289 atoms): 643 to 1,403 s each on 16 vCPUs (AMD EPYC, Intel Xeon).", "r²SCAN relaxation of the stack in our DFT code, 10 runs (379 atoms): 439 to 1,582 s each on 16 vCPUs (AMD EPYC, Intel Xeon).", "melt, quench and vibrations of the glass with PET-MAD, on its energy's gradient, 6 runs (107 atoms): 3,267 to 3,553 s each on 4 vCPUs (AMD EPYC).", "r²SCAN relaxation of the glass in our DFT code, 6 runs (107 atoms): 120 to 359 s each on 16 vCPUs (AMD EPYC, Intel Xeon).", "levels of the glass in our DFT code, once with HSE06 and twice with dielectric-dependent PBE0, 6 runs (107 atoms): 250 to 1,252 s each on 16 vCPUs (AMD EPYC, Intel Xeon)."]}